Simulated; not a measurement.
{"formula": "YMnInTe3", "space_group": "Cmcm", "property": "magnetocrystalline anisotropy and orbital moments", "method": {"name": "r²SCAN with spin–orbit coupling, in the projected form, by second variation", "program": "dft", "known_error": "On insulators with first-row d³ or high-spin d⁵ ions in our tests, it missed the measured anisotropy by up to 0.35 meV per magnetic atom. On eight of those in the DFT code, second variation missed by up to 0.13 meV, which was half of that crystal's measured value, and gave the wrong sign for one with a tiny anisotropy. r²SCAN has no unique form for spins that can tilt. On 60 random magnets with small cells, in the DFT code but with older PAW data and coarser k-meshes, the spin–orbit part in its multicollinear form, which we trust less, differed from the projected form's by a median of 21%, and had the other sign for 6. In the projected form, second variation came within 10% of self-consistent runs for 56 of the 58 of those that had both."}, "notes": ["In the calculated order, spins are opposed in all of the Mn–Mn pairs at 4.35 Å and in none at 5.88 Å. The real crystal's pattern can be another.", "The anisotropy is for 0 K, and includes the dipolar energy. We haven't tested the orbital moments against measurements.", "The remaining notes are on the crystal's structure and ground state.", "Without a U, the gap in r²SCAN+rVV10 of a compound with moments on an open d shell can be several times too narrow.", "r²SCAN+rVV10 can choose the wrong magnetic order, or give one to a crystal that really has none."], "caution": "Some of these results are doubtful; see the notes after them.", "values": {"anisotropy_constant_MJ_per_m3": 0.023, "anisotropy_energy_meV_per_magnetic_atom": 0.027, "easy_axis": "[1 −0.54 0]", "hard_axis": "c", "direction_is_clear_of_the_known_error": false, "orbital_moments_μB": {"spins along [1 −0.54 0]": {"Mn": 0.041}, "spins along [1 0.15 0]": {"Mn": 0.04}}}, "structure": {"cell": {"a": 4.351, "b": 15.004, "c": 11.546}, "sites": [["Y", "4a", 0, 0, 0], ["Mn", "4c", 0, 0.4632, 0.25], ["In", "4c", 0, 0.7565, 0.25], ["Te", "4c", 0, 0.0748, 0.25], ["Te", "8f", 0, 0.3614, 0.0584]], "relaxed_in": "r²SCAN+rVV10", "starting_structure": "a calculated one from the Open Quantum Materials Database"}, "ground_state": {"method": "r²SCAN+rVV10", "program": "dft", "energy_above_hull_meV_per_atom": 31, "magnetic_order": "antiferromagnetic"}, "notes_on_the_results": {"notes": ["Spin–orbit coupling is added to the collinear state by second variation. In r²SCAN the spin moments within atomic spheres are Mn ±4.23 μB. Without spin–orbit coupling, and on a rough k-mesh, the gap is about 1.3 eV.", "The easiest direction comes out as [1 −0.54 0]. Spins along [1 0.15 0] cost 0.027 meV per magnetic atom more, and along c, the hardest, 0.584. The barrier between the first two is K = 0.023 MJ/m³, to within about 0.004 from the k-points and their smearing. K is less than semilocal functionals usually miss by in an insulator, so which direction is easier isn't settled. The order has less symmetry than the crystal, and this is for the domain whose spins are reversed by the shortest step along [1 −1 0] and kept by that along [110].", "In meV per magnetic atom, the energy along [1 0.15 0] less that along [1 −0.54 0] is made of +0.0079 from spin–orbit coupling in second variation and +0.0190 from the dipolar fields between the atoms (without a sample's shape). Half the change in each element's spin–orbit energy is Y +0.0050, Mn +0.0321, In −0.0066, Te −0.0235. That splits what two elements cause together equally between them, and would add up to the first part if second order were exact.", "Orbital moments are means over a site's atoms, projected on orthogonalised (Löwdin) atomic orbitals, in second variation, and positive where parallel to the atom's spin.", "The elements' parts nearly cancel, so second variation may be far off a self-consistent result.", "The dipolar part is summed over the spin density of the run without spin–orbit coupling. It leaves out each atom's field on itself, taking an atom to be all the points that lie nearest to it. With touching spheres as the atoms, it would be +0.0189 meV per magnetic atom, in place of +0.0190.", "In its projected form, r²SCAN sees the spin density only along the direction that is being tested, so a tilt of the spins away from that direction has no exchange field.", "The finest k-mesh has 96 points, with a smearing of 0.05 eV. The directions are compared by their free energies at that smearing. The PAW data and the cutoff, of 528 eV, are the defaults of the DFT code."]}, "run_times": {"this_property": ["r²SCAN single point (24 atoms, 12 k-points, spin-polarised): 21 s on 8 vCPUs (Intel Xeon).", "NumPy and SciPy, dipolar sum over the spin density: 18 s on 8 vCPUs (Intel Xeon).", "r²SCAN single point with force-theorem magnetic anisotropy, continued from the converged state, 2 runs (24 atoms, 12 k-points, spin-polarised): 62 s and 2.8 min (96-point k-mesh for the non-self-consistent bands) on 8 vCPUs (Intel Xeon).", "Together these used 36 vCPU-minutes."]}}